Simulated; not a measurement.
{"series": "on α-cristobalite SiO₂(101) with 4.9 single silanols per nm²: a precursor of Al binds at O–H and loses Cl as HCl", "what_changes": "the rest of the precursor", "about": "These values are gathered from the members' own records, and the series may have further members that aren't given here. A pair of members is compared in the methods that have both. The methods disagree on it if two put it in opposite orders, each by more than any stated margin, and it's otherwise too close to tell if one is within that margin. Signs are counted likewise. A percentage is null where the mean size is within the margin. Agreement between methods doesn't show that they're right.", "quantities": [{"quantity": "the barrier from the lowest earlier minimum on the surface to the saddle, in eV", "methods_and_checks": [{"for": ["AlMe₂Cl monomer"], "about": "Plane-wave PAW DFT on slabs in VASP 6.6.1, with no zero-point terms. A learned potential proposed the structures, r²SCAN+rVV10 converged them, and any other method is a single point on those. This sort of step missed our check against measurements. Against 4 measured apparent activation energies, of silanes with silica's OH and of water with Al–CH₃, with zero-point terms added, r²SCAN+rVV10 was off by 0.27 eV on average (31% of their mean size), and too low in 2. On the same structures the error was 0.26 eV (30%) in HSE06-D3(BJ), 0.28 eV (33%) in rev-vdW-DF2, 0.48 eV (56%) in RPBE. Of 5 differences over 0.3 eV between those cases, r²SCAN+rVV10 had the right sign in 3, and was off by 0.45 eV (55%) on average. One reference was measured in supercritical CO₂, and one is our slope through two measured rates. No barrier of a metal precursor, or on a nitride, was checked. As a rough test of energies, one molecule's ligand exchanges in r²SCAN+rVV10 released this share of a whole cycle's measured heat, which includes the film's condensation: 72% for Al₂O₃. These checks, and any counts of repeated searches, are from calculations in our DFT code, another code. On our DFT code's structures for 81 cases, VASP's barriers and energies differed from that code's by a mean 0.016 eV in r²SCAN+rVV10 (1.4% of their mean size), by 0.009 eV or less in HSE06-D3(BJ) and RPBE (under 1%), and by 0.031 eV in rev-vdW-DF2 (3%). In the 38 quickest of 64 cases that were repeated whole, r²SCAN+rVV10's values differed by a median 0.013 eV (1%). But three of those searches ended with another path or site, and had values up to fourfold, or 1.5 eV, apart. RPBE has no dispersion term, so can put a state that dispersion binds, as it does a large adsorbed molecule, far too high. The methods' agreement is therefore also counted without it. A value “on a cluster” is a hybrid's on the slab, corrected to the named method on a cluster that is cut from it, and so isn't independent of that hybrid's."}, {"for": ["Al₂Cl₆"], "about": "Plane-wave PAW DFT on slabs in VASP 6.6.1, with no zero-point terms. A learned potential proposed the structures, r²SCAN+rVV10 converged them, and any other method is a single point on those. This sort of step missed our check against measurements. Against 4 measured apparent activation energies, of silanes with silica's OH and of water with Al–CH₃, with zero-point terms added, r²SCAN+rVV10 was off by 0.27 eV on average (31% of their mean size), and too low in 2. On the same structures the error was 0.26 eV (30%) in HSE06-D3(BJ), 0.28 eV (33%) in rev-vdW-DF2, 0.48 eV (56%) in RPBE. Of 5 differences over 0.3 eV between those cases, r²SCAN+rVV10 had the right sign in 3, and was off by 0.45 eV (55%) on average. One reference was measured in supercritical CO₂, and one is our slope through two measured rates. No barrier of a metal precursor, or on a nitride, was checked. As a rough test of energies, one molecule's ligand exchanges in r²SCAN+rVV10 released this share of a whole cycle's measured heat, which includes the film's condensation: 72% for Al₂O₃. These checks, and any counts of repeated searches, are from calculations in our DFT code, another code. On our DFT code's structures for 81 cases, VASP's barriers and energies differed from that code's by a mean 0.016 eV in r²SCAN+rVV10 (1.4% of their mean size), by 0.009 eV or less in HSE06-D3(BJ) and RPBE (under 1%), and by 0.031 eV in rev-vdW-DF2 (3%). In the 38 quickest of 64 cases that were repeated whole, r²SCAN+rVV10's values differed by a median 0.013 eV (1%). But three of those searches ended with another path or site, and had values up to fourfold, or 1.5 eV, apart. RPBE has no dispersion term, so can put a state that dispersion binds, as it does a large adsorbed molecule, far too high. The methods' agreement is therefore also counted without it."}], "members": [{"member": "AlMe₂Cl monomer", "r²SCAN+rVV10": 0.65, "CCSD(T) on a cluster": 0.73, "HSE06-D3(BJ)": 0.69, "rev-vdW-DF2": 0.59, "RPBE": 0.78, "ωB97M-V on a cluster": 0.69}, {"member": "Al₂Cl₆", "note": "Its own record lists a doubt. Its path starts with a bond already parted, so its barrier may be only a later part's.", "r²SCAN+rVV10": 0.53, "HSE06-D3(BJ)": 0.54, "rev-vdW-DF2": 0.45, "RPBE": 0.36}], "agreement": {"margin": 0.03, "all methods but CCSD(T) on a cluster and RPBE and ωB97M-V on a cluster": {"on_each_member's_sign": {"agree": 2, "disagree": 0}, "on_each_pair's_order": {"agree": 1, "disagree": 0}}, "all methods": {"on_each_member's_sign": {"agree": 2, "disagree": 0}, "on_each_pair's_order": {"agree": 1, "disagree": 0}}, "HSE06-D3(BJ) against r²SCAN+rVV10": {"on_each_member's_sign": {"agree": 2, "disagree": 0}, "on_each_pair's_order": {"agree": 1, "disagree": 0}, "mean_difference": 0.025, "mean_absolute_difference_as_percent_of_the_mean_size": 4.2, "mean_absolute_difference_in_changes_between_members_as_percent_of_their_mean_size": 25.0}, "rev-vdW-DF2 against r²SCAN+rVV10": {"on_each_member's_sign": {"agree": 2, "disagree": 0}, "on_each_pair's_order": {"agree": 1, "disagree": 0}, "mean_difference": -0.07, "mean_absolute_difference_as_percent_of_the_mean_size": 11.9, "mean_absolute_difference_in_changes_between_members_as_percent_of_their_mean_size": 16.7}, "RPBE against r²SCAN+rVV10": {"on_each_member's_sign": {"agree": 2, "disagree": 0}, "on_each_pair's_order": {"agree": 1, "disagree": 0}, "mean_difference": -0.02, "mean_absolute_difference_as_percent_of_the_mean_size": 25.4, "mean_absolute_difference_in_changes_between_members_as_percent_of_their_mean_size": 250.0}}}, {"quantity": "the largest rise on the whole way from the reactants to the products, any desorption included, in eV", "methods_and_checks": [{"for": ["AlMe₂Cl monomer"], "about": "Plane-wave PAW DFT on slabs in VASP 6.6.1, with no zero-point terms. A learned potential proposed the structures, r²SCAN+rVV10 converged them, and any other method is a single point on those. This sort of step missed our check against measurements. Against 4 measured apparent activation energies, of silanes with silica's OH and of water with Al–CH₃, with zero-point terms added, r²SCAN+rVV10 was off by 0.27 eV on average (31% of their mean size), and too low in 2. On the same structures the error was 0.26 eV (30%) in HSE06-D3(BJ), 0.28 eV (33%) in rev-vdW-DF2, 0.48 eV (56%) in RPBE. Of 5 differences over 0.3 eV between those cases, r²SCAN+rVV10 had the right sign in 3, and was off by 0.45 eV (55%) on average. One reference was measured in supercritical CO₂, and one is our slope through two measured rates. No barrier of a metal precursor, or on a nitride, was checked. As a rough test of energies, one molecule's ligand exchanges in r²SCAN+rVV10 released this share of a whole cycle's measured heat, which includes the film's condensation: 72% for Al₂O₃. These checks, and any counts of repeated searches, are from calculations in our DFT code, another code. On our DFT code's structures for 81 cases, VASP's barriers and energies differed from that code's by a mean 0.016 eV in r²SCAN+rVV10 (1.4% of their mean size), by 0.009 eV or less in HSE06-D3(BJ) and RPBE (under 1%), and by 0.031 eV in rev-vdW-DF2 (3%). In the 38 quickest of 64 cases that were repeated whole, r²SCAN+rVV10's values differed by a median 0.013 eV (1%). But three of those searches ended with another path or site, and had values up to fourfold, or 1.5 eV, apart. RPBE has no dispersion term, so can put a state that dispersion binds, as it does a large adsorbed molecule, far too high. The methods' agreement is therefore also counted without it. A value “on a cluster” is a hybrid's on the slab, corrected to the named method on a cluster that is cut from it, and so isn't independent of that hybrid's."}, {"for": ["Al₂Cl₆"], "about": "Plane-wave PAW DFT on slabs in VASP 6.6.1, with no zero-point terms. A learned potential proposed the structures, r²SCAN+rVV10 converged them, and any other method is a single point on those. This sort of step missed our check against measurements. Against 4 measured apparent activation energies, of silanes with silica's OH and of water with Al–CH₃, with zero-point terms added, r²SCAN+rVV10 was off by 0.27 eV on average (31% of their mean size), and too low in 2. On the same structures the error was 0.26 eV (30%) in HSE06-D3(BJ), 0.28 eV (33%) in rev-vdW-DF2, 0.48 eV (56%) in RPBE. Of 5 differences over 0.3 eV between those cases, r²SCAN+rVV10 had the right sign in 3, and was off by 0.45 eV (55%) on average. One reference was measured in supercritical CO₂, and one is our slope through two measured rates. No barrier of a metal precursor, or on a nitride, was checked. As a rough test of energies, one molecule's ligand exchanges in r²SCAN+rVV10 released this share of a whole cycle's measured heat, which includes the film's condensation: 72% for Al₂O₃. These checks, and any counts of repeated searches, are from calculations in our DFT code, another code. On our DFT code's structures for 81 cases, VASP's barriers and energies differed from that code's by a mean 0.016 eV in r²SCAN+rVV10 (1.4% of their mean size), by 0.009 eV or less in HSE06-D3(BJ) and RPBE (under 1%), and by 0.031 eV in rev-vdW-DF2 (3%). In the 38 quickest of 64 cases that were repeated whole, r²SCAN+rVV10's values differed by a median 0.013 eV (1%). But three of those searches ended with another path or site, and had values up to fourfold, or 1.5 eV, apart. RPBE has no dispersion term, so can put a state that dispersion binds, as it does a large adsorbed molecule, far too high. The methods' agreement is therefore also counted without it."}], "members": [{"member": "AlMe₂Cl monomer", "r²SCAN+rVV10": 0.68, "CCSD(T) on a cluster": 0.73, "HSE06-D3(BJ)": 0.72, "rev-vdW-DF2": 0.6, "RPBE": 0.78, "ωB97M-V on a cluster": 0.69}, {"member": "Al₂Cl₆", "note": "Its own record lists a doubt. Its path starts with a bond already parted, so its barrier may be only a later part's.", "r²SCAN+rVV10": 0.57, "HSE06-D3(BJ)": 0.54, "rev-vdW-DF2": 0.46, "RPBE": 0.66}], "agreement": {"margin": 0.03, "all methods but CCSD(T) on a cluster and RPBE and ωB97M-V on a cluster": {"on_each_member's_sign": {"agree": 2, "disagree": 0}, "on_each_pair's_order": {"agree": 1, "disagree": 0}}, "all methods": {"on_each_member's_sign": {"agree": 2, "disagree": 0}, "on_each_pair's_order": {"agree": 1, "disagree": 0}}, "HSE06-D3(BJ) against r²SCAN+rVV10": {"on_each_member's_sign": {"agree": 2, "disagree": 0}, "on_each_pair's_order": {"agree": 1, "disagree": 0}, "mean_difference": 0.005, "mean_absolute_difference_as_percent_of_the_mean_size": 5.6, "mean_absolute_difference_in_changes_between_members_as_percent_of_their_mean_size": 63.6}, "rev-vdW-DF2 against r²SCAN+rVV10": {"on_each_member's_sign": {"agree": 2, "disagree": 0}, "on_each_pair's_order": {"agree": 1, "disagree": 0}, "mean_difference": -0.095, "mean_absolute_difference_as_percent_of_the_mean_size": 15.2, "mean_absolute_difference_in_changes_between_members_as_percent_of_their_mean_size": 27.3}, "RPBE against r²SCAN+rVV10": {"on_each_member's_sign": {"agree": 2, "disagree": 0}, "on_each_pair's_order": {"agree": 1, "disagree": 0}, "mean_difference": 0.095, "mean_absolute_difference_as_percent_of_the_mean_size": 15.2, "mean_absolute_difference_in_changes_between_members_as_percent_of_their_mean_size": 9.1}}}, {"quantity": "the saddle's energy from the gas, in eV", "methods_and_checks": [{"for": ["AlMe₂Cl monomer"], "about": "Plane-wave PAW DFT on slabs in VASP 6.6.1, with no zero-point terms. A learned potential proposed the structures, r²SCAN+rVV10 converged them, and any other method is a single point on those. This sort of step missed our check against measurements. Against 4 measured apparent activation energies, of silanes with silica's OH and of water with Al–CH₃, with zero-point terms added, r²SCAN+rVV10 was off by 0.27 eV on average (31% of their mean size), and too low in 2. On the same structures the error was 0.26 eV (30%) in HSE06-D3(BJ), 0.28 eV (33%) in rev-vdW-DF2, 0.48 eV (56%) in RPBE. Of 5 differences over 0.3 eV between those cases, r²SCAN+rVV10 had the right sign in 3, and was off by 0.45 eV (55%) on average. One reference was measured in supercritical CO₂, and one is our slope through two measured rates. No barrier of a metal precursor, or on a nitride, was checked. As a rough test of energies, one molecule's ligand exchanges in r²SCAN+rVV10 released this share of a whole cycle's measured heat, which includes the film's condensation: 72% for Al₂O₃. These checks, and any counts of repeated searches, are from calculations in our DFT code, another code. On our DFT code's structures for 81 cases, VASP's barriers and energies differed from that code's by a mean 0.016 eV in r²SCAN+rVV10 (1.4% of their mean size), by 0.009 eV or less in HSE06-D3(BJ) and RPBE (under 1%), and by 0.031 eV in rev-vdW-DF2 (3%). In the 38 quickest of 64 cases that were repeated whole, r²SCAN+rVV10's values differed by a median 0.013 eV (1%). But three of those searches ended with another path or site, and had values up to fourfold, or 1.5 eV, apart. RPBE has no dispersion term, so can put a state that dispersion binds, as it does a large adsorbed molecule, far too high. The methods' agreement is therefore also counted without it. A value “on a cluster” is a hybrid's on the slab, corrected to the named method on a cluster that is cut from it, and so isn't independent of that hybrid's."}, {"for": ["Al₂Cl₆"], "about": "Plane-wave PAW DFT on slabs in VASP 6.6.1, with no zero-point terms. A learned potential proposed the structures, r²SCAN+rVV10 converged them, and any other method is a single point on those. This sort of step missed our check against measurements. Against 4 measured apparent activation energies, of silanes with silica's OH and of water with Al–CH₃, with zero-point terms added, r²SCAN+rVV10 was off by 0.27 eV on average (31% of their mean size), and too low in 2. On the same structures the error was 0.26 eV (30%) in HSE06-D3(BJ), 0.28 eV (33%) in rev-vdW-DF2, 0.48 eV (56%) in RPBE. Of 5 differences over 0.3 eV between those cases, r²SCAN+rVV10 had the right sign in 3, and was off by 0.45 eV (55%) on average. One reference was measured in supercritical CO₂, and one is our slope through two measured rates. No barrier of a metal precursor, or on a nitride, was checked. As a rough test of energies, one molecule's ligand exchanges in r²SCAN+rVV10 released this share of a whole cycle's measured heat, which includes the film's condensation: 72% for Al₂O₃. These checks, and any counts of repeated searches, are from calculations in our DFT code, another code. On our DFT code's structures for 81 cases, VASP's barriers and energies differed from that code's by a mean 0.016 eV in r²SCAN+rVV10 (1.4% of their mean size), by 0.009 eV or less in HSE06-D3(BJ) and RPBE (under 1%), and by 0.031 eV in rev-vdW-DF2 (3%). In the 38 quickest of 64 cases that were repeated whole, r²SCAN+rVV10's values differed by a median 0.013 eV (1%). But three of those searches ended with another path or site, and had values up to fourfold, or 1.5 eV, apart. RPBE has no dispersion term, so can put a state that dispersion binds, as it does a large adsorbed molecule, far too high. The methods' agreement is therefore also counted without it."}], "members": [{"member": "AlMe₂Cl monomer", "r²SCAN+rVV10": -0.81, "CCSD(T) on a cluster": -0.73, "HSE06-D3(BJ)": -0.78, "rev-vdW-DF2": -0.7, "RPBE": 0.27, "ωB97M-V on a cluster": -0.77}, {"member": "Al₂Cl₆", "note": "Its own record lists a doubt. Its path starts with a bond already parted, so its barrier may be only a later part's.", "r²SCAN+rVV10": -0.82, "HSE06-D3(BJ)": -0.85, "rev-vdW-DF2": -0.73, "RPBE": 0.66}], "agreement": {"margin": 0.03, "all methods but CCSD(T) on a cluster and RPBE and ωB97M-V on a cluster": {"on_each_member's_sign": {"agree": 2, "disagree": 0}, "on_each_pair's_order": {"agree": 0, "disagree": 0, "too_close_to_tell": 1}}, "all methods": {"on_each_member's_sign": {"agree": 0, "disagree": 2}, "on_each_pair's_order": {"agree": 0, "disagree": 1}}, "HSE06-D3(BJ) against r²SCAN+rVV10": {"on_each_member's_sign": {"agree": 2, "disagree": 0}, "on_each_pair's_order": {"agree": 0, "disagree": 0, "too_close_to_tell": 1}, "mean_difference": 0.0, "mean_absolute_difference_as_percent_of_the_mean_size": 3.7, "mean_absolute_difference_in_changes_between_members_as_percent_of_their_mean_size": null}, "rev-vdW-DF2 against r²SCAN+rVV10": {"on_each_member's_sign": {"agree": 2, "disagree": 0}, "on_each_pair's_order": {"agree": 0, "disagree": 0, "too_close_to_tell": 1}, "mean_difference": 0.1, "mean_absolute_difference_as_percent_of_the_mean_size": 12.3, "mean_absolute_difference_in_changes_between_members_as_percent_of_their_mean_size": null}, "RPBE against r²SCAN+rVV10": {"on_each_member's_sign": {"agree": 0, "disagree": 2}, "on_each_pair's_order": {"agree": 0, "disagree": 0, "too_close_to_tell": 1}, "mean_difference": 1.28, "mean_absolute_difference_as_percent_of_the_mean_size": 157.1, "mean_absolute_difference_in_changes_between_members_as_percent_of_their_mean_size": null}}}, {"quantity": "the adsorption energy, in eV", "methods_and_checks": [{"for": ["AlMe₂Cl monomer"], "about": "Plane-wave PAW DFT on slabs in VASP 6.6.1, with no zero-point terms. A learned potential proposed the structures, r²SCAN+rVV10 converged them, and any other method is a single point on those. This sort of step missed our check against measurements. Against 4 measured apparent activation energies, of silanes with silica's OH and of water with Al–CH₃, with zero-point terms added, r²SCAN+rVV10 was off by 0.27 eV on average (31% of their mean size), and too low in 2. On the same structures the error was 0.26 eV (30%) in HSE06-D3(BJ), 0.28 eV (33%) in rev-vdW-DF2, 0.48 eV (56%) in RPBE. Of 5 differences over 0.3 eV between those cases, r²SCAN+rVV10 had the right sign in 3, and was off by 0.45 eV (55%) on average. One reference was measured in supercritical CO₂, and one is our slope through two measured rates. No barrier of a metal precursor, or on a nitride, was checked. As a rough test of energies, one molecule's ligand exchanges in r²SCAN+rVV10 released this share of a whole cycle's measured heat, which includes the film's condensation: 72% for Al₂O₃. These checks, and any counts of repeated searches, are from calculations in our DFT code, another code. On our DFT code's structures for 81 cases, VASP's barriers and energies differed from that code's by a mean 0.016 eV in r²SCAN+rVV10 (1.4% of their mean size), by 0.009 eV or less in HSE06-D3(BJ) and RPBE (under 1%), and by 0.031 eV in rev-vdW-DF2 (3%). In the 38 quickest of 64 cases that were repeated whole, r²SCAN+rVV10's values differed by a median 0.013 eV (1%). But three of those searches ended with another path or site, and had values up to fourfold, or 1.5 eV, apart. RPBE has no dispersion term, so can put a state that dispersion binds, as it does a large adsorbed molecule, far too high. The methods' agreement is therefore also counted without it. A value “on a cluster” is a hybrid's on the slab, corrected to the named method on a cluster that is cut from it, and so isn't independent of that hybrid's."}, {"for": ["Al₂Cl₆"], "about": "Plane-wave PAW DFT on slabs in VASP 6.6.1, with no zero-point terms. A learned potential proposed the structures, r²SCAN+rVV10 converged them, and any other method is a single point on those. This sort of step missed our check against measurements. Against 4 measured apparent activation energies, of silanes with silica's OH and of water with Al–CH₃, with zero-point terms added, r²SCAN+rVV10 was off by 0.27 eV on average (31% of their mean size), and too low in 2. On the same structures the error was 0.26 eV (30%) in HSE06-D3(BJ), 0.28 eV (33%) in rev-vdW-DF2, 0.48 eV (56%) in RPBE. Of 5 differences over 0.3 eV between those cases, r²SCAN+rVV10 had the right sign in 3, and was off by 0.45 eV (55%) on average. One reference was measured in supercritical CO₂, and one is our slope through two measured rates. No barrier of a metal precursor, or on a nitride, was checked. As a rough test of energies, one molecule's ligand exchanges in r²SCAN+rVV10 released this share of a whole cycle's measured heat, which includes the film's condensation: 72% for Al₂O₃. These checks, and any counts of repeated searches, are from calculations in our DFT code, another code. On our DFT code's structures for 81 cases, VASP's barriers and energies differed from that code's by a mean 0.016 eV in r²SCAN+rVV10 (1.4% of their mean size), by 0.009 eV or less in HSE06-D3(BJ) and RPBE (under 1%), and by 0.031 eV in rev-vdW-DF2 (3%). In the 38 quickest of 64 cases that were repeated whole, r²SCAN+rVV10's values differed by a median 0.013 eV (1%). But three of those searches ended with another path or site, and had values up to fourfold, or 1.5 eV, apart. RPBE has no dispersion term, so can put a state that dispersion binds, as it does a large adsorbed molecule, far too high. The methods' agreement is therefore also counted without it."}], "members": [{"member": "AlMe₂Cl monomer", "r²SCAN+rVV10": -1.47, "CCSD(T) on a cluster": -1.46, "HSE06-D3(BJ)": -1.47, "rev-vdW-DF2": -1.29, "RPBE": -0.51, "ωB97M-V on a cluster": -1.46}, {"member": "Al₂Cl₆", "note": "Its own record lists a doubt. Its path starts with a bond already parted, so its barrier may be only a later part's.", "r²SCAN+rVV10": -1.35, "HSE06-D3(BJ)": -1.4, "rev-vdW-DF2": -1.18, "RPBE": 0.3}], "agreement": {"margin": 0.03, "all methods but CCSD(T) on a cluster and RPBE and ωB97M-V on a cluster": {"on_each_member's_sign": {"agree": 2, "disagree": 0}, "on_each_pair's_order": {"agree": 1, "disagree": 0}}, "all methods": {"on_each_member's_sign": {"agree": 1, "disagree": 1}, "on_each_pair's_order": {"agree": 1, "disagree": 0}}, "HSE06-D3(BJ) against r²SCAN+rVV10": {"on_each_member's_sign": {"agree": 2, "disagree": 0}, "on_each_pair's_order": {"agree": 1, "disagree": 0}, "mean_difference": -0.025, "mean_absolute_difference_as_percent_of_the_mean_size": 1.8, "mean_absolute_difference_in_changes_between_members_as_percent_of_their_mean_size": 41.7}, "rev-vdW-DF2 against r²SCAN+rVV10": {"on_each_member's_sign": {"agree": 2, "disagree": 0}, "on_each_pair's_order": {"agree": 1, "disagree": 0}, "mean_difference": 0.175, "mean_absolute_difference_as_percent_of_the_mean_size": 12.4, "mean_absolute_difference_in_changes_between_members_as_percent_of_their_mean_size": 8.3}, "RPBE against r²SCAN+rVV10": {"on_each_member's_sign": {"agree": 1, "disagree": 1}, "on_each_pair's_order": {"agree": 1, "disagree": 0}, "mean_difference": 1.31, "mean_absolute_difference_as_percent_of_the_mean_size": 92.6, "mean_absolute_difference_in_changes_between_members_as_percent_of_their_mean_size": 575.0}}}, {"quantity": "the reaction energy, in eV", "methods_and_checks": [{"for": ["AlMe₂Cl monomer"], "about": "Plane-wave PAW DFT on slabs in VASP 6.6.1, with no zero-point terms. A learned potential proposed the structures, r²SCAN+rVV10 converged them, and any other method is a single point on those. This sort of step missed our check against measurements. Against 4 measured apparent activation energies, of silanes with silica's OH and of water with Al–CH₃, with zero-point terms added, r²SCAN+rVV10 was off by 0.27 eV on average (31% of their mean size), and too low in 2. On the same structures the error was 0.26 eV (30%) in HSE06-D3(BJ), 0.28 eV (33%) in rev-vdW-DF2, 0.48 eV (56%) in RPBE. Of 5 differences over 0.3 eV between those cases, r²SCAN+rVV10 had the right sign in 3, and was off by 0.45 eV (55%) on average. One reference was measured in supercritical CO₂, and one is our slope through two measured rates. No barrier of a metal precursor, or on a nitride, was checked. As a rough test of energies, one molecule's ligand exchanges in r²SCAN+rVV10 released this share of a whole cycle's measured heat, which includes the film's condensation: 72% for Al₂O₃. These checks, and any counts of repeated searches, are from calculations in our DFT code, another code. On our DFT code's structures for 81 cases, VASP's barriers and energies differed from that code's by a mean 0.016 eV in r²SCAN+rVV10 (1.4% of their mean size), by 0.009 eV or less in HSE06-D3(BJ) and RPBE (under 1%), and by 0.031 eV in rev-vdW-DF2 (3%). In the 38 quickest of 64 cases that were repeated whole, r²SCAN+rVV10's values differed by a median 0.013 eV (1%). But three of those searches ended with another path or site, and had values up to fourfold, or 1.5 eV, apart. RPBE has no dispersion term, so can put a state that dispersion binds, as it does a large adsorbed molecule, far too high. The methods' agreement is therefore also counted without it. A value “on a cluster” is a hybrid's on the slab, corrected to the named method on a cluster that is cut from it, and so isn't independent of that hybrid's."}, {"for": ["Al₂Cl₆"], "about": "Plane-wave PAW DFT on slabs in VASP 6.6.1, with no zero-point terms. A learned potential proposed the structures, r²SCAN+rVV10 converged them, and any other method is a single point on those. This sort of step missed our check against measurements. Against 4 measured apparent activation energies, of silanes with silica's OH and of water with Al–CH₃, with zero-point terms added, r²SCAN+rVV10 was off by 0.27 eV on average (31% of their mean size), and too low in 2. On the same structures the error was 0.26 eV (30%) in HSE06-D3(BJ), 0.28 eV (33%) in rev-vdW-DF2, 0.48 eV (56%) in RPBE. Of 5 differences over 0.3 eV between those cases, r²SCAN+rVV10 had the right sign in 3, and was off by 0.45 eV (55%) on average. One reference was measured in supercritical CO₂, and one is our slope through two measured rates. No barrier of a metal precursor, or on a nitride, was checked. As a rough test of energies, one molecule's ligand exchanges in r²SCAN+rVV10 released this share of a whole cycle's measured heat, which includes the film's condensation: 72% for Al₂O₃. These checks, and any counts of repeated searches, are from calculations in our DFT code, another code. On our DFT code's structures for 81 cases, VASP's barriers and energies differed from that code's by a mean 0.016 eV in r²SCAN+rVV10 (1.4% of their mean size), by 0.009 eV or less in HSE06-D3(BJ) and RPBE (under 1%), and by 0.031 eV in rev-vdW-DF2 (3%). In the 38 quickest of 64 cases that were repeated whole, r²SCAN+rVV10's values differed by a median 0.013 eV (1%). But three of those searches ended with another path or site, and had values up to fourfold, or 1.5 eV, apart. RPBE has no dispersion term, so can put a state that dispersion binds, as it does a large adsorbed molecule, far too high. The methods' agreement is therefore also counted without it."}], "members": [{"member": "AlMe₂Cl monomer", "r²SCAN+rVV10": -0.79, "CCSD(T) on a cluster": -0.88, "HSE06-D3(BJ)": -0.74, "rev-vdW-DF2": -0.69, "RPBE": -0.1, "ωB97M-V on a cluster": -0.82}, {"member": "Al₂Cl₆", "note": "Its own record lists a doubt. Its path starts with a bond already parted, so its barrier may be only a later part's.", "r²SCAN+rVV10": -1.2, "HSE06-D3(BJ)": -1.27, "rev-vdW-DF2": -1.05, "RPBE": 0.12}], "agreement": {"margin": 0.03, "all methods but CCSD(T) on a cluster and RPBE and ωB97M-V on a cluster": {"on_each_member's_sign": {"agree": 2, "disagree": 0}, "on_each_pair's_order": {"agree": 1, "disagree": 0}}, "all methods": {"on_each_member's_sign": {"agree": 1, "disagree": 1}, "on_each_pair's_order": {"agree": 0, "disagree": 1}}, "HSE06-D3(BJ) against r²SCAN+rVV10": {"on_each_member's_sign": {"agree": 2, "disagree": 0}, "on_each_pair's_order": {"agree": 1, "disagree": 0}, "mean_difference": -0.01, "mean_absolute_difference_as_percent_of_the_mean_size": 6.0, "mean_absolute_difference_in_changes_between_members_as_percent_of_their_mean_size": 29.3}, "rev-vdW-DF2 against r²SCAN+rVV10": {"on_each_member's_sign": {"agree": 2, "disagree": 0}, "on_each_pair's_order": {"agree": 1, "disagree": 0}, "mean_difference": 0.125, "mean_absolute_difference_as_percent_of_the_mean_size": 12.6, "mean_absolute_difference_in_changes_between_members_as_percent_of_their_mean_size": 12.2}, "RPBE against r²SCAN+rVV10": {"on_each_member's_sign": {"agree": 1, "disagree": 1}, "on_each_pair's_order": {"agree": 0, "disagree": 1}, "mean_difference": 1.0, "mean_absolute_difference_as_percent_of_the_mean_size": 101.0, "mean_absolute_difference_in_changes_between_members_as_percent_of_their_mean_size": 153.7}}}]}